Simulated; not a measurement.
{"formula": "La2CuSb4", "space_group": "P-4m2", "property": "orbital make-up of the electronic states", "method": {"name": "r²SCAN+rVV10, with Löwdin's projections of the states", "program": "our DFT code", "known_error": "In our tests on 61 crystals, our DFT code and VASP agreed within 0.05 eV on a centre and 1 point on a share nine times in ten, but another choice of orbitals often changes a share by 10 to 60% of itself, and typically moves a centre by 0.1 eV, or by 0.3 for an early metal's d and 0.7 for a metal's p."}, "notes": ["Our DFT code projects the states on free atoms' orbitals, made orthogonal by Löwdin's method, and our own script averages over energy, so counts and shares are approximate.", "A shell's centre is the mean energy of the middle 80% of its filled states, over all its element's atoms, and its marks are the means around their 10% and 90% points. Its count includes its share of the bonds, so a formally empty shell has one too.", "Energies are from the Fermi level, and states are counted down to −12 eV, or −17 for La 5d, Sb 5s and Sb 5p. A shell may have gaps between its marks, so its centre is a mean and needn't be a level. Weight in a distant band can pull a mark far out, and the centre too.", "Densities of states are of both spins, and are converged to about 5%, except beside narrow peaks and in dips. Those at the Fermi level are averaged over about 0.1 eV, so beside a steep edge they take in its tail.", "The rest of the states lies in shells that aren't named, such as most elements' outer s, or in no orbital, as between the atoms. Most metals' empty p shells aren't projected on, so their neighbours' counts and shares take in part of that weight.", "The d shell of La is wide enough to take in part of the neighbours' states, so its weight in the filled states and at the Fermi level can be too high.", "The f shell of La is empty in the free atom, so its count is mixed in from other states, and its weight in the filled states and at the Fermi level depends much on the projection.", "These states are calculated without spin–orbit coupling, which would split Sb 5p."], "values": {"filled_shells": {"La 5d": {"electrons_per_atom": 2.2, "centre_eV": -2.38, "lower_mark_eV": null, "upper_mark_eV": -0.6}, "La 4f": {"electrons_per_atom": 0.2, "centre_eV": -1.39, "lower_mark_eV": -4.9, "upper_mark_eV": -0.2}, "Cu 3d": {"electrons_per_atom": 9.7, "centre_eV": -3.32, "lower_mark_eV": -3.9, "upper_mark_eV": -2.1}, "Sb 5s": {"electrons_per_atom": 1.6, "centre_eV": -9.02, "lower_mark_eV": -10.5, "upper_mark_eV": -5.4}, "Sb 5p": {"electrons_per_atom": 3.5, "centre_eV": -2.32, "lower_mark_eV": -5.4, "upper_mark_eV": -0.6}}, "states_at_the_fermi_level_per_eV_per_atom": 0.35, "mean_states_per_eV_per_atom_in_ranges_from_the_fermi_level": {"−1.5 to 0 eV": 0.72, "−0.3 to 0 eV": 0.39, "0 to 0.3 eV": 0.3, "0 to 1.5 eV": 0.26}, "shares_at_the_fermi_level_percent": {"Sb 5p": 61, "La 5d": 20, "La 4f": 7, "Cu 3d": 5, "Sb 5s": 4, "the rest": 4}, "states_at_the_fermi_level_per_eV_per_atom_of_its_element": {"La 5d": 0.24, "La 4f": 0.082, "Cu 3d": 0.13, "Sb 5s": 0.024, "Sb 5p": 0.37}}, "structure": {"cell": {"a": 4.412, "c": 9.921}, "sites": [["La", "2g", 0, 0.5, 0.2364], ["Cu", "1a", 0, 0, 0], ["Sb", "1c", 0.5, 0.5, 0.5], ["Sb", "1d", 0, 0, 0.5], ["Sb", "2g", 0, 0.5, 0.8686]], "relaxed_in": "r²SCAN+rVV10", "starting_structure": "a calculated one from the Alexandria database"}, "ground_state": {"method": "r²SCAN+rVV10", "program": "our DFT code", "energy_above_hull_meV_per_atom": 6, "magnetic_order": "none"}, "notes_on_the_results": {"notes": ["Part of La 5d lies far down, among the s bands, which pull its lower mark down to −8.0 eV, so that isn't given as a value.", "Within 1.5 eV of the Fermi level the density of states, per eV and atom and averaged over about 0.1 eV, is highest (1.03) at −0.85 eV. It stays above half of that from −2.28 to −0.43 eV, which reaches beyond those 1.5 eV. Within 1.5 eV of the Fermi level it is lowest (0.16) at +1.40 eV."]}, "run_times": {"this_property": ["Our DFT code, r²SCAN+rVV10 single point with density of states (7 atoms, 256 k-points, 1,575-point k-mesh for the density of states): 25 s on 16 vCPUs (AMD EPYC)."]}}